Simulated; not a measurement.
{"formula": "RuRh4Pt4", "space_group": "I4/mmm", "property": "Mössbauer parameters", "of": {"nucleus": "99Ru"}, "method": {"name": "r²SCAN", "program": "dft", "known_error": "In our tests its isomer shifts missed 11 measured ones by 0.06 mm/s on average, of a range of 1.9."}, "notes": ["The parameters are for atoms at rest. Velocities are for the γ ray of 89.4 keV. The coupling is eQVzz, for the excited level's tabulated quadrupole moment Q of +231 mb (Stone, IAEA, INDC(NDS)-0833, 2021).", "The hyperfine field rests on the calculated magnetic order, leaves out its orbital and dipolar parts, which can be as large, and isn't given as a value. In our tests on two oxides, with parallel spins, it was 0.9 and 2.9 times the measured one.", "The isomer shift is against Ru metal, from the density at the nucleus by a straight line that is fitted to the measured shifts of 11 sites. Four of those are complex ions, which we calculated in salts of our own choice. We haven't compared this nucleus's calculated couplings with measured ones.", "Spin–orbit coupling is left out, which can move the gradients at and beside Pt. In our tests it moved some heavy elements' by next to nothing, and Bi's in Bi₂Se₃ by over half.", "The gradients are those of the magnetic state, whose order, uneven filling of the orbitals or slight distortion can give a site a gradient or an asymmetry that the structure's symmetry forbids.", "The remaining notes are on the crystal's structure and ground state.", "The magnetic orders were compared without spin–orbit coupling, which is strong on Ru, and can change which is lowest.", "r²SCAN can give a metal moments that are too large, or that the real one lacks, and can choose the wrong order."], "caution": "The crystal's structure or ground state is in some doubt; see the notes after the results.", "values": {"sites": {"Ru": {"isomer_shift_mm_per_s": -0.15, "quadrupole_coupling_mm_per_s": 0.06, "Vzz_1e21_V_per_m2": 0.73, "asymmetry": 0, "Vzz_axis": "along c", "contact_hyperfine_field_T": null}}}, "structure": {"cell": {"a": 8.211, "c": 3.85}, "sites": [["Ru", "2a", 0, 0, 0], ["Rh", "8h", 0.3385, 0.3385, 0], ["Pt", "8i", 0.3273, 0, 0]], "relaxed_in": "r²SCAN", "starting_structure": "a calculated one from the Alexandria database"}, "ground_state": {"method": "r²SCAN", "program": "dft", "energy_above_hull_meV_per_atom": 8, "magnetic_order": "ferromagnetic", "kind_of_order_is_decided_in_this_method": false}, "notes_on_the_results": {"notes": ["At Ru the calculation gives a contact hyperfine field of −17.6 T, counted as positive along the crystal's net spin moment.", "By Löwdin's projections, Ru's d orbitals hold 7.11 electrons, and dxy + dx²−y² − (dxz + dyz)/2 − dz² is −0.01, with z along the axis of Vzz. These counts move charge from anions to cations, so they compare only between sites with like neighbours, and to about 0.03 electron. A positive imbalance makes Vzz more positive, but uneven p orbitals, which aren't counted, often outweigh it.", "The remaining notes are on the crystal's structure and ground state.", "The magnetic order is undecided, since the lowest states are too close to rank with confidence."]}, "run_times": {"this_property": ["r²SCAN single point with electric field gradients, 2 runs (9 atoms, spin-polarised): 49 s (1,536 k-points) and 1.7 min (3,000 k-points) on 16 vCPUs (AMD EPYC).", "r²SCAN single point (9 atoms, 1,536 k-points, spin-polarised): 60 s on 16 vCPUs (AMD EPYC).", "Together these used 56 vCPU-minutes."]}}